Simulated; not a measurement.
{"formula": "FeAl2", "space_group": "Pnma", "property": "Bader charges", "method": {"name": "r²SCAN, with Bader's analysis of the density", "program": "our DFT code", "known_error": "In our tests on over 100 crystals, our DFT code's and VASP's mean charges of an element differed by 0.01 e in the median, and by about 0.3 e at most, in perchlorates, where our DFT code's match a calculation with all the electrons."}, "notes": ["Sites are numbered by element in the order of the structure's list, and are given only where an element's atoms differ by 0.05 e or more.", "A Bader charge is not an oxidation state: in a salt it's usually smaller, and in an alloy it also counts how the atoms share the space.", "Our own script averages the atoms' charges, and gives any maximum of the density on a bond between two like atoms of a non-metal or metalloid to those atoms.", "Electrons between the atoms, as in an electride, count as an atom's unless the density has a maximum there.", "The remaining notes are on the crystal's structure and ground state.", "r²SCAN puts the magnetic metals Cr, Fe and Co too low in energy beside many of their compounds, so one that has been made can seem unstable, most of all where that element is among its competing phases.", "A non-collinear magnetic order, of which none was calculated, may be lower.", "r²SCAN can give a metal moments that are too large, or that the real one lacks, and can choose the wrong order."], "caution": "The crystal's structure or ground state is in some doubt; see the notes after the results.", "structure": {"cell": {"a": 4.967, "b": 4.071, "c": 7.838}, "sites": [["Fe", "4c", 0.1651, 0.25, 0.1302], ["Al", "4c", 0.0981, 0.25, 0.8042], ["Al", "4c", 0.1583, 0.25, 0.4529]], "relaxed_in": "r²SCAN", "starting_structure": "a calculated one from the Alexandria database"}, "values": {"mean_charges_e": {"Fe": -2.27, "Al": 1.14}, "charges_of_unlike_sites_e": {"Al1": 0.97, "Al2": 1.3}, "mean_basin_volumes_Å3": {"Fe": 21.2, "Al": 9.2}}, "ground_state": {"method": "r²SCAN", "program": "our DFT code", "energy_above_hull_meV_per_atom": 56, "magnetic_order": "antiferromagnetic"}, "notes_on_the_results": {"notes": ["The remaining notes are on the crystal's structure and ground state.", "The crystal lies 56 meV per atom above another structure of this formula, one built by analogy with a form of RuAl₂, in space group I4/mmm.", "In its magnetic order, a distortion strains the crystal by up to 0.3% and shifts atoms by up to 0.03 Å, which is averaged out in the structure that is given."]}, "run_times": {"this_property": ["Our DFT code, r²SCAN single point with Bader charges (24 atoms, 300 k-points, spin-polarised): 85 s on 16 vCPUs (AMD EPYC)."]}}